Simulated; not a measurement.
{"formula": "Cs2VBr4F2", "space_group": "C2/m", "property": "effective masses", "method": {"name": "r²SCAN+U+rVV10 without spin–orbit coupling or phonons, as the bare bands' conductivity masses, averaged over each edge's carriers at 300 K", "program": "The DFT code and BoltzTraP2 26.3.1"}, "notes": ["A carrier's mass is the harmonic mean over directions.", "The distance to the next band is the least at one k-point, among the states within 0.1 eV of the edge.", "The masses are averaged over magnetic domains.", "The moments are held in their order, which a real crystal may have lost at 300 K. Another order, even of nearly the same energy, can halve or double a heavy mass.", "Values are capped at 50 mₑ. A heavier mass is only rough, and the interpolation's noise can make it far too light.", "These masses can depend strongly on the U, and with the same U two codes differed by a quarter in one of our tests. Real carriers in such a crystal may hop as small polarons, which are left out.", "The remaining notes are on the crystal's structure and ground state.", "In our tests on five chlorides and bromides, the gap in r²SCAN with a U was up to 1.5 eV too narrow. We have tested no fluoride, whose gap may be several eV too narrow.", "r²SCAN+U+rVV10 can choose the wrong magnetic order, or give one to a crystal that really has none.", "A U can give moments to a compound with one d electron that really has none, as it does the metal SrVO₃, and VO₂, whose ions really pair."], "caution": "Some of these results are doubtful; see the notes after them.", "values": {"electron_mass_mₑ": 24, "electron_masses_by_direction_mₑ": {"at 13° from c": 13, "at 13° from the normal to the bc plane": 29, "along b": "over 50"}, "electron_density_of_states_mass_mₑ": 12, "effective_density_of_conduction_states_at_300_K_per_cm3": 1.1e+21, "distance_to_the_next_conduction_band_of_its_spin_eV": 0.0, "hole_mass_mₑ": 2.3, "hole_masses_by_direction_mₑ": {"along b": 1.0, "at 5° from the normal to the bc plane": 4.0, "at 5° from c": 12}, "hole_density_of_states_mass_mₑ": 4.8, "effective_density_of_valence_states_at_300_K_per_cm3": 2.6e+20, "distance_to_the_next_valence_band_of_its_spin_eV": 0.0}, "structure": {"cell": {"a": 12.028, "b": 7.513, "c": 5.944, "beta": 102.71}, "sites": [["Cs", "4i", 0.3302, 0, 0.6609], ["V", "2a", 0, 0, 0], ["Br", "8j", 0.0945, 0.2384, 0.8101], ["F", "4i", 0.119, 0, 0.239]], "relaxed_in": "r²SCAN+U+rVV10 (U = 1 eV on V)", "starting_structure": "a calculated one from the Alexandria database"}, "ground_state": {"method": "r²SCAN+U+rVV10", "program": "dft", "energy_above_hull_meV_per_atom": 32, "magnetic_order": "antiferromagnetic", "kind_of_order_is_decided_in_this_method": false}, "notes_on_the_results": {"notes": ["Electrons: 13.3 mₑ at 13° from c, 28.8 at 13° from the normal to the bc plane and 66 along b, with a harmonic mean of 24.0. Their density-of-states mass, with all bands and valleys, is 12.4 mₑ. At the edge's own wavevector, the next band of its spin lies 0.10 eV higher. Among the states within 0.1 eV of the edge, that vertical distance falls to zero.", "The gap of these bands, 1.36 eV, is well under HSE06's, 2.42, but HSE06 can overstate the gaps of such compounds, so either may be the nearer.", "The magnetic cell is twice as large as the crystal's primitive cell. That folds the bands, so the next band can be the same one, brought from another wavevector.", "The remaining notes are on the crystal's structure and ground state.", "The magnetic order is undecided, since the lowest states are too close to rank with confidence."], "on_the_method": {"known_error": "We have no test on magnets or on bands as narrow as its electrons', whose masses depend strongly on the functional and the U, and whose real carriers often hop as small polarons."}}, "run_times": {"this_property": ["r²SCAN+U+rVV10 single point with band energies, 6 runs (18 atoms, 120 k-points, spin-polarised): from 21 s (bands at 1 k-point) to 3.1 min (bands at 320 k-points) on 16 vCPUs, summing to 11 min.", "BoltzTraP2, band interpolation and Boltzmann transport (18 atoms, 18 bands, 574 irreducible k-points): 8 s on 4 vCPUs (Intel Xeon).", "Together these used 3.0 vCPU-hours."]}}